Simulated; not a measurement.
{"formula": "PtAg3", "space_group": "Pm-3m", "property": "plasma frequency and Fermi velocity", "method": {"name": "r²SCAN", "program": "The DFT code and BoltzTraP2 26.3.1", "known_error": "In our tests on 28 metals, its plasma frequencies missed the measured ones by 13% in the median and were mostly too high, most of all in the magnets Fe and FeSn, at 1.7 and 2.6 times the measured."}, "notes": ["BoltzTraP2 interpolated the bands from 280 irreducible k-points. The sums over the Fermi surface are at 300 K, without spin–orbit coupling. The plasma frequency is Drude's, unscreened. All electrons are taken to have one mean free path λ, which isn't calculated. Correlations that make electrons heavier are left out."], "caution": "The crystal's structure or ground state is in some doubt; see the notes after the results.", "values": {"plasma_frequency_eV": 7.18, "rms_fermi_velocity_1e5_m_per_s": 10.3, "resistivity_times_mean_free_path_1e-16_ohm_m2": 10.6}, "structure": {"cell": {"a": 4.051}, "sites": [["Pt", "1a", 0, 0, 0], ["Ag", "3c", 0, 0.5, 0.5]], "relaxed_in": "r²SCAN", "starting_structure": "a calculated one from the Materials Project"}, "ground_state": {"method": "r²SCAN", "program": "dft", "energy_above_hull_meV_per_atom": 27, "magnetic_order": "none"}, "notes_on_the_results": {"notes": ["The remaining notes are on the crystal's structure and ground state.", "Learned potentials relaxed some other structures of this formula and put them higher, and DFT didn't calculate them, so one may still be lower."]}, "run_times": {"this_property": ["r²SCAN single point with band energies, 5 runs (4 atoms, 686 k-points): from 3 s (bands at 55 k-points) to 7 s (bands at 320 k-points) on 4 vCPUs (AMD EPYC), summing to 26 s.", "BoltzTraP2, band interpolation and Boltzmann transport, 3 runs (4 atoms, 6 bands): from 9 s (140 irreducible k-points) to 11 s (55 irreducible k-points) on 4 vCPUs (AMD EPYC), summing to 30 s.", "Together these used 3.7 vCPU-minutes."]}}